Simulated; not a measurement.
{"formula": "AgAuTe4", "space_group": "P2/c", "property": "the optical frequencies, with the atoms that move in each", "method": {"name": "lattice dynamics at Γ, starting from the crystal as relaxed in LAK", "program": "VASP 6.6.1", "run_in": "LAK", "as_run": ["VASP calculated the vibrations at Γ from displacements in LAK, for the relaxed crystal."], "in_general": "The harmonic frequencies at the zone centre of the primitive cell are calculated in the ground state's own method and magnetic order, for a metal or an insulator. They leave out the longitudinal shift, anharmonicity and the rest of the zone, so they can't show that a crystal is stable. Against 15 or more crystals' measurements, r²SCAN's and HSE06's highest frequency was typically 2 or 3% off, more if soft. Our DFT code gives the force constants, or VASP the forces on displaced atoms, from which our own scripts take them. The scripts impose the crystal's symmetry and the acoustic sum rule, and find the modes."}, "notes": ["VASP calculated the vibrations at Γ from displacements in LAK, for the relaxed crystal."], "values": {"lowest_optical_vibration_at_Γ_in_cm⁻¹": 37, "highest_vibration_at_Γ_without_the_longitudinal_shift_in_cm⁻¹": 168}, "structure": {"cell": {"a": 9.273, "b": 4.921, "c": 10.402, "beta": 123.65}, "sites": [["Ag", "2e", 0, 0.036, 0.25], ["Au", "2b", 0.5, 0.5, 0], ["Te", "4g", 0.211, 0.4508, 0.2073], ["Te", "4g", 0.3045, 0.1339, 0.0403]], "relaxed_in": "LAK", "starting_structure": "a measured one from the Crystallography Open Database"}, "notes_on_the_results": {"notes": ["Optical vibrations at Γ in cm⁻¹, each with the element that has the largest share of its kinetic energy: 37 (83% Ag), 39 (84% Te), 42 (40% Ag), 44 (73% Ag), 45 (88% Ag), 47 (52% Te), 48 (39% Au), 55 (100% Te), 56 (67% Te), 59 (70% Te), 66 (50% Te), 67 (36% Ag), 73 (63% Au), 76 (89% Te), 77 (86% Te), 89 (83% Te), 93 (57% Te), 94 (99% Te), 104 (84% Te), 109 (98% Te), 114 (99% Te), 118 (80% Te), 119 (43% Te), 122 (100% Te), 130 (84% Te), 142 (54% Te), 147 (59% Te), 152 (52% Au), 157 (50% Au), 159 (100% Te), 165 (96% Te), 165 (100% Te), 168 (98% Te). In a polar crystal these are the transverse frequencies.", "Each element's frequency in cm⁻¹, if one of its atoms moved in every primitive cell, all in step, with the other atoms held, as a root mean square over sites and directions: Ag 66, Au 100 and Te 108. The root mean square of all the frequencies at Γ, with the three acoustic ones as zero, is 101 cm⁻¹."]}, "run_times": {"this_calculation": ["VASP, LAK forces in one displaced cell for Γ phonons, 44 runs (12 atoms): from 4.2 min (96 k-points) to 33 min (384 k-points) on 16 vCPUs, summing to 11 h."]}}